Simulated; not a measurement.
{"title": "The residual resistivity of Al6Re (space group Cmcm) with vacancies on sites of Al, 6.1 for each 100 of all its sites, which is 7% of its Al sites", "composition, at.%": {"Al": 84.8, "Re": 15.2}, "the perfect crystal": "Al6Re (space group Cmcm), Cmcm (63)", "series": ["The residual resistivity of Al6Re (space group Cmcm) with vacancies on sites of Al", "The residual resistivity of Al6Re (space group Cmcm) with defects, about 6 for each 100 of all the crystal's sites", "The residual resistivity of aluminides with vacancies on sites of Al, about 6 for each 100 of all the crystal's sites"], "method": "The Kubo–Greenwood formula, summed by our own script on the levels and velocities of plane-wave PAW DFT in VASP 6.6.1, in r²SCAN, PBEsol and LDA, all on structures that PBEsol relaxed at 400 eV on 2×2×2 k-points. Each method has one self-consistent run on each cell, on 8 other inequivalent k-points, at 400 eV, with a Gaussian smearing of 0.1 eV and the PBE PAW datasets Al and Re. The runs have no spin, and no moments were tried. A periodic cell conducts perfectly by itself, so each one's conductivity, as a mean over directions, was summed with an added scattering rate η of 0.1 to 0.5 eV (a Lorentzian's half width), and fitted to 1/(ρ + aη) + cη. The result is the cells' mean ρ, and the extrapolation is our own. The atoms are at rest, so it leaves out phonons, as well as grain boundaries, surfaces, spin–orbit coupling and localisation beyond the cell.", "structures found by": "Three supercells of different shapes each had 168 Al and 28 Re sites. In each, 12 random Al atoms were taken out. Each cell was shaken and relaxed on the learned potential PET-MAD, and PBEsol then relaxed its atoms and its cell. The disorder is frozen in, and wasn't annealed. We didn't calculate whether the crystal would hold so much, or would hold it in this form, so a real film may instead have other defects, clusters or a second phase.", "our tests": "We compared about 680 of our results with about 3 defects for each 100 sites, in PBEsol, with the dilute limit by another method and program, which they needn't match exactly. In hosts with ample carriers, about 530 defects with no spin gave a median of 0.99 times that limit, with four fifths between 0.78 and 1.22 times, and all between 0.3 and 2.5. Another 70 weak scatterers, whose limit is under 5 µΩ·cm, gave 0.8 to 2.3 times, and 34 that were run with spin 0.2 to 1.9. In semimetals and other hosts with few carriers, 46 gave 0.1 to 3.3 times. That leaves out the cases that we call unresolved and ten whose guests lay in another place, and no larger amount was compared. The functionals share these errors, so their spread is no bound on them.", "lab check": "This method narrowly passed its lab check on crystals. r²SCAN (or PBEsol, for three with moments) was off by a factor of 1.32 on average, where our limit for passing is 1.35, against the measured residual resistivities of 21 crystals with 2 to 26% of vacancies or solutes. It gave 0.6 to 1.3 times the measured value, but 3.5 times for one nitride whose perfect crystal is unstable. It put in the right order all ten pairs that differ only in amount, and whose measured values differ by over 20%. None had interstitials or exchanged atoms, and none was of NiAl, TiN, Ru, Mo, Rh or Ir.", "doubts": ["Some of these results are doubtful; see the notes after them."], "results": {"r²SCAN": {"the residual resistivity, in µΩ·cm": 145, "the same from each cell alone, µΩ·cm": [140, 162, 133], "the same from η of 0.2 to 0.6 eV, µΩ·cm": 152, "the same for the perfect crystal, which should give zero, µΩ·cm": 10.0, "states at the Fermi level, per eV and atom": 0.33, "the perfect crystal's states there": 0.21}, "PBEsol": {"the residual resistivity, in µΩ·cm": 138, "the same from each cell alone, µΩ·cm": [135, 154, 123], "the same from η of 0.2 to 0.6 eV, µΩ·cm": 144, "the same for the perfect crystal, which should give zero, µΩ·cm": 11.2, "states at the Fermi level, per eV and atom": 0.36, "the perfect crystal's states there": 0.22}, "LDA": {"the residual resistivity, in µΩ·cm": 137, "the same from each cell alone, µΩ·cm": [134, 154, 122], "the same from η of 0.2 to 0.6 eV, µΩ·cm": 143, "the same for the perfect crystal, which should give zero, µΩ·cm": 10.8, "states at the Fermi level, per eV and atom": 0.36, "the perfect crystal's states there": 0.23}}, "the methods' range, as % of their mean": 6, "the resistivity over the number of defects for each 100 of all the sites, µΩ·cm": {"r²SCAN": 24, "PBEsol": 23, "LDA": 22}, "each element's rough share of the states at the Fermi level within the atoms' spheres, in r²SCAN, %": {"Al": 35, "Re": 65}, "the relaxed cells, in PBEsol": {"density, g/cm³": 5.06, "the perfect crystal's density, g/cm³": 5.14, "swelling over the perfect crystal with as many sites, % by volume (unsure by 0.5 points or more)": -1.7, "the largest principal strain of any cell against the perfect crystal, at equal volumes, % (unsure by up to 2 points)": 1.2, "rms move of the atoms from their sites, Å": 0.41, "shortest and typical distance from an atom of the first element to the nearest of the second, Å": {"Re–Re": [4.31, 4.47], "Re–Al": [2.46, 2.51], "Al–Al": [2.47, 2.65]}}, "the first cell": {"vectors, Å": [[7.553, 6.594, -8.851], [-11.337, 3.267, -8.879], [0.026, 13.237, 8.908]], "atoms, Å": [["Al", -5.02, 13.26, 0.02], ["Al", -2.39, 13.1, 4.46], ["Al", -2.37, 13.18, 0.05], ["Al", 2.54, 19.65, -4.39], ["Al", -3.75, 15.7, 1.08], ["Al", 3.86, 17.25, -1.17], ["Al", -3.78, 2.37, -5.04], ["Al", -2.35, 11.29, 2.2], ["Al", 2.43, 8.47, -11.15], ["Al", -5.06, 11.24, 2.19], ["Al", -2.38, 1.87, -2.25], ["Al", -1.29, 16.48, -8.89], ["Al", 1.38, 16.54, -4.38], ["Al", -6.2, 9.78, 0.01], ["Al", -1.27, 16.42, -4.41], ["Al", 0.1, 14.0, -3.35], ["Al", -7.46, 12.33, 0.91], ["Al", 0.07, 14.05, -0.61], ["Al", 0.03, 18.9, -5.29], ["Al", 1.41, 14.58, -6.52], ["Al", -1.33, 18.44, -2.18], ["Al", -1.34, 14.6, -6.7], ["Al", 1.45, 18.4, -2.21], ["Al", -1.29, 16.51, 0.05], ["Al", 1.33, 3.29, -4.44], ["Al", 1.35, 16.61, 0.04], ["Al", -1.34, 3.26, -4.41], ["Al", 0.06, 14.03, 5.32], ["Al", -0.02, 5.79, -7.92], ["Al", -0.01, 0.84, -0.88], ["Al", 0.02, 5.77, -5.32], ["Al", 1.41, 14.65, 2.14], ["Al", -1.39, 5.19, -2.28], ["Al", -1.35, 14.63, 2.27], ["Al", 1.39, 5.21, -2.18], ["Al", -5.16, 6.58, -8.9], ["Al", -2.46, 6.67, -4.47], ["Al", -2.49, 6.68, -8.82], ["Al", -5.12, 8.49, -2.34], ["Al", -5.07, 6.4, -4.4], ["Al", -3.71, 9.08, -7.97], ["Al", -3.74, 4.03, -1.16], ["Al", -3.68, 9.01, -5.36], ["Al", -2.45, 4.71, -6.64], ["Al", -5.19, 4.64, -6.71], ["Al", -2.39, 8.5, -2.11], ["Al", -1.27, 9.86, -8.8], ["Al", 1.37, 9.89, -4.37], ["Al", 1.34, 9.86, -8.87], ["Al", -1.23, 9.81, -4.43], ["Al", 0.01, 7.41, -3.44], ["Al", 0.04, 12.4, -7.97], ["Al", 0.0, 7.4, -0.76], ["Al", 0.0, 12.39, -5.31], ["Al", 1.28, 7.97, -6.63], ["Al", -1.24, 11.85, -2.2], ["Al", 1.58, 11.66, -2.16], ["Al", -9.94, 13.43, -4.4], ["Al", 1.38, 10.0, 0.09], ["Al", -1.4, 10.18, 4.54], ["Al", 0.03, 7.85, 4.79], ["Al", -1.24, 10.01, 0.09], ["Al", 0.08, 12.49, 3.16], ["Al", 1.43, 7.96, 2.18], ["Al", 6.23, 18.45, -2.13], ["Al", -1.36, 7.95, 2.27], ["Al", -9.95, 15.13, -2.17], ["Al", 2.51, 13.25, -8.84], ["Al", 5.12, 13.1, -4.35], ["Al", -2.44, 6.45, 0.04], ["Al", 2.5, 13.1, -4.38], ["Al", -3.71, 9.08, 1.05], ["Al", 3.81, 15.63, -5.01], ["Al", 5.15, 11.23, -6.53], ["Al", 2.45, 15.16, -2.18], ["Al", 2.44, 11.3, -6.65], ["Al", 5.35, 14.99, -2.21], ["Al", 2.49, 13.11, 0.05], ["Al", -6.2, 16.49, -4.43], ["Al", -6.22, 16.45, -8.9], ["Al", 2.49, 13.24, 4.44], ["Al", -7.48, 14.01, -3.56], ["Al", 3.84, 15.73, 0.92], ["Al", -7.53, 14.02, -0.91], ["Al", 3.82, 15.76, 3.58], ["Al", -6.09, 14.56, -6.69], ["Al", -8.92, 5.16, -11.03], ["Al", 2.5, 11.26, 2.23], ["Al", -6.17, 18.39, -2.16], ["Al", 6.3, 16.51, 0.04], ["Al", -2.43, 19.79, -4.4], ["Al", -2.43, 19.65, -8.88], ["Al", -5.09, 19.9, -4.46], ["Al", -3.74, 17.35, -3.53], ["Al", -3.85, 22.18, -7.86], ["Al", -3.73, 17.34, -0.85], ["Al", -3.77, 9.01, -14.08], ["Al", -2.37, 17.83, -6.61], ["Al", -5.16, 8.49, -11.07], ["Al", -5.11, 17.9, -6.63], ["Al", -2.42, 8.46, -11.15], ["Al", 2.46, 6.56, -8.87], ["Al", -6.26, 9.71, -13.39], ["Al", 5.05, 6.49, -8.82], ["Al", 2.49, 6.57, -4.42], ["Al", -7.57, 7.3, -12.06], ["Al", 3.77, 9.11, -7.89], ["Al", 3.73, 9.04, -5.14], ["Al", 2.38, 8.45, -2.08], ["Al", 2.54, 4.64, -6.64], ["Al", -6.01, 11.63, -11.13], ["Al", -8.81, 9.55, -8.85], ["Al", -6.19, 9.98, -4.49], ["Al", -6.19, 9.89, -8.8], ["Al", -8.83, 9.81, -4.4], ["Al", -2.17, 14.94, -11.12], ["Al", -7.56, 12.21, -8.22], ["Al", 0.14, 13.9, -10.07], ["Al", -7.39, 12.33, -5.52], ["Al", -6.21, 7.96, -6.61], ["Al", -8.99, 11.69, -2.24], ["Al", -8.93, 7.85, -6.52], ["Al", -6.17, 11.83, -2.18], ["Al", -1.3, 3.36, 0.02], ["Al", -9.99, 6.65, -8.86], ["Al", -5.14, 12.85, -13.3], ["Al", -2.52, 12.69, -13.29], ["Al", 0.02, 5.79, 1.21], ["Al", -3.63, 10.64, -10.11], ["Al", -3.74, 15.13, -13.5], ["Al", -9.98, 4.56, -6.76], ["Al", -5.68, 14.67, -10.99], ["Al", 6.14, 7.91, -6.69], ["Al", -5.03, 12.84, -8.73], ["Al", -2.41, 13.29, -4.4], ["Al", -2.42, 13.11, -8.87], ["Al", -5.01, 13.14, -4.46], ["Al", -3.68, 10.75, -3.53], ["Al", -3.75, 15.56, -8.27], ["Al", -3.75, 10.72, -0.88], ["Al", -3.74, 15.69, -5.45], ["Al", -2.43, 11.23, -6.61], ["Al", -5.08, 15.11, -2.22], ["Al", -2.35, 15.1, -2.14], ["Al", -8.83, 16.47, 0.03], ["Al", -6.23, 3.3, -4.45], ["Al", -6.2, 16.45, 0.02], ["Al", -1.35, 9.92, -13.31], ["Al", 0.03, 7.45, -12.46], ["Al", -7.58, 5.73, -8.12], ["Al", 0.01, 7.41, -9.81], ["Al", -7.54, 5.71, -5.26], ["Al", -6.14, 14.56, 2.34], ["Al", -1.3, 11.82, -11.11], ["Al", -1.33, 21.15, -6.65], ["Al", 1.46, 11.7, -11.12], ["Re", -3.72, 13.49, 2.26], ["Re", 3.83, 19.52, -2.17], ["Re", 0.04, 16.78, -6.64], ["Re", 0.03, 16.22, -2.17], ["Re", 0.0, 16.85, 2.27], ["Re", 0.02, 2.98, -2.21], ["Re", -3.89, 6.84, -6.64], ["Re", -3.76, 6.31, -2.2], ["Re", 0.1, 10.27, -6.62], ["Re", 0.05, 9.57, -2.13], ["Re", 0.04, 10.11, 2.34], ["Re", -3.73, 19.51, -11.11], ["Re", 3.82, 13.48, -6.58], ["Re", 3.76, 13.0, -2.18], ["Re", 3.84, 13.53, 2.23], ["Re", -7.52, 16.17, -2.2], ["Re", -3.66, 20.02, -6.64], ["Re", -3.79, 6.25, -11.09], ["Re", 3.71, 6.95, -6.66], ["Re", -7.51, 9.62, -11.09], ["Re", -7.63, 10.08, -6.63], ["Re", -7.47, 9.61, -2.21], ["Re", 0.0, 3.52, 2.29], ["Re", -3.81, 13.0, -11.07], ["Re", -3.68, 13.52, -6.65], ["Re", -3.73, 12.88, -2.2], ["Re", -7.54, 3.52, -6.69], ["Re", -0.01, 9.55, -11.08]]}, "notes_on_the_results": {"doubts": ["Even with no defects, the shaken crystal's atoms ended 0.09 Å (rms) from the sites that another functional gave, though it has no imaginary phonon in our other runs. ", "In the relaxation up to 8 of a cell's atoms on sites moved by over 0.6 Å, so many of its defects may have changed their form, and the name says only how they began.", "A relaxation stopped early, with forces of up to 0.13 eV/Å and pressures of up to 0.1 GPa."]}, "run_times": ["relaxations with the learned potential PET-MAD, and not DFT, 4 runs (184 to 196 atoms): 105 to 147 s each on 4 vCPUs (AMD EPYC).", "PBEsol relaxation, in VASP, 9 runs (184 to 196 atoms): 565 to 2,107 s each on 32 vCPUs (AMD EPYC, Intel Xeon).", "r²SCAN single point with optical matrix elements, in VASP, 6 runs (184 to 196 atoms): 1,383 to 2,545 s each on 32 vCPUs (AMD EPYC, Intel Xeon).", "PBEsol single point with optical matrix elements, in VASP, 6 runs (184 to 196 atoms): 713 to 1,095 s each on 32 vCPUs (AMD EPYC).", "LDA single point with optical matrix elements, in VASP, 6 runs (184 to 196 atoms): 743 to 1,719 s each on 32 vCPUs (AMD EPYC, Intel Xeon)."]}